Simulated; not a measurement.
{"property": "capture of carriers at a defect's level", "host": "wurtzite GaN", "formula": "GaN", "space_group": "P6_3mc", "defect": "an interstitial W", "symbol": "W_i", "level": "(+4/+3)", "method": "Every value is calculated by DFT, and not measured, in our plane-wave PAW DFT code. Each is under its method's name: the screened hybrid HSE06; DD-r²SCAN, which is r²SCAN with a share of 1/ε∞ = 0.184 of unscreened exact exchange; the middle-range hybrid HISS; or plain r²SCAN, whose gap is too narrow. The cell has 156 sites, on r²SCAN's lattice, with one mean-value k-point and smooth cutoffs centred on 480 eV (HSE06 and HISS) and 510 eV (DD-r²SCAN and r²SCAN). Each charge's start came from a search of many sites, shapes and spins in r²SCAN and HSE06. HSE06 relaxed those starts. To find two states that a downhill path joins, one charge's structure is then given the other charge and relaxed. Each method relaxed both states at those spins, and followed each along the line through the minima, with closed shells kept unpolarised. Lower electronic states were searched for at both minima's structures, and not at the other points. The points take a looser SCF tolerance than the default, which moved a test's energy by under 0.2 meV. Where the carrier leaves its orbital on the defect, the difference of the two curves is extended as a straight line. Levels have Kumagai and Oba's correction (Phys. Rev. B 89, 195205), and count from that method's own band edges. The ions beyond the cell are added, as a second vibration that a point charge displaces, to the relaxation energies, Huang–Rhys factors, light, barriers and cross-sections. Cross-sections follow Alkauskas, Yan and Van de Walle (Phys. Rev. B 90, 075202), on each method's anharmonic curves. All take HSE06's electron–phonon coupling with the bands within 26 meV of the edge, uncorrected for the cell's charge, and a point charge's Sommerfeld factor at HSE06's harmonic mean mass. That analysis is by our own code. There is no spin–orbit coupling, dispersion term, vibrational entropy or narrowing of the gap by vibrations.", "lab_check": {"result": "This kind missed most of the marks that were set before it was compared with measurements. Only its levels passed. The figures are HSE06's, mostly for Si, Ge and GaN, and no gate oxide or silicon nitride was checked.", "levels": "Passed in HSE06 and DD-r²SCAN, and missed in the other two. 55 of 57 were found, and missed by 0.13 eV on average (10% of the gap), and by up to 0.67. DD-r²SCAN's missed by 0.13, HISS's by 0.18 and r²SCAN's by 0.28. Differences within a host missed by 0.14 eV, which is 90% of their mean size, though those over 0.2 eV had the right sign in 93% of pairs. The only three in oxides (Ga₂O₃ and ZnO) were all about 0.4 eV too shallow (34 to 71% of their depth). HSE06's gaps of GaN and AlN are 8% too narrow, and the other hybrids' 5 to 16% too wide. Oxides' gaps may be further off.", "relaxation_energies": "Missed. 20 were too large by 0.17 eV on average (53% of the measured mean), as an offset and not a factor, and the other hybrids' were larger still. In GaN about 0.07 eV of that comes from how the measured ones are defined. Changes within a host were good to 28%, and those over 0.1 eV had the right sign in 96% of pairs. Ten phonon energies were 37% too low, largely as they leave out the ions beyond the cell.", "light": "Missed. All 16 energies were too low, by 0.45 eV on average (17%; DD-r²SCAN's missed by 12% and HISS's by 11%) and by up to 1.3 in ZnO, though changes over 0.2 eV within a host all had the right sign. Ten widths in GaN were within 11% on average, but their order was unreliable.", "cross_sections": "Missed badly. 30 of 44 got a value. The 16 that release under three times their relaxation energy were off by a median factor of 10, and by up to 10⁵. The other 14 were off by a median factor of about 6,000, and by up to 10¹⁰ or more, nearly all too low, as were all 7 at attractive centres.", "barriers": "Missed. The cross-sections' own had a value for only 11, which missed by 0.02 eV on average, or as much as their size. Of the 16 classical barriers on the curves, 8 were under 0.1 eV, and the rest were 0.12 to 2.3 eV. So a high barrier or a small cross-section here doesn't show that the real capture is slow."}, "known_error": "A random sample, of 69 levels of 25 defects, was repeated in HSE06 in a cell about twice as large, at one k-point. In gaps over 2 eV the levels moved by 0.3% of the gap on average, the relaxation energies by 1.5% of their mean and the barriers by 5% of theirs. In narrower gaps those were 1.3%, 7% and 27%, the last mostly in a few cases. Cross-sections typically moved under twofold, but at worst by over 10⁵ (in Ge). By the later, fuller set of those repeats, about one in nine distances between the minima, and one in seven Huang–Rhys factors, moved by 10% or more. Searching 26 crossings in all coordinates changed their barriers by about 20% of their mean, and lowered 5 by over 0.1 eV. In a small cell, VASP's HSE06 repeated 172 sums of the two relaxation energies to 0.3% of their mean in the wider gaps, and to 0.5% in the narrower. In one more it ended in another electronic state, and was 55% higher. A barrier that rests on an extended curve is rough. Searching 47 defects again, with three times the random moves, found a state that was over 0.1 eV lower at 5 of their 154 stable charges (3%), all in oxides.", "definitions": "Q is the mass-weighted distance along the straight line from the higher charge's minimum (x = 0) to the lower's (x = 1). A charge's relaxation energy is its energy at the other's structure above its own minimum. Its phonon energy is from the cell's curvature along Q about that minimum, and its Huang–Rhys factor counts the phonons in its relaxation. A barrier on the curves is the least classical energy at which the two states meet, with the carrier at its band's edge. Tunnelling or a crossing off the line can make a real activation energy far lower, and a repulsive centre's field adds to it. Marcus's is (released − λ)²/4λ, for the mean relaxation energy λ, where the two are within twofold. A capture is inverted if it releases more than the final charge's relaxation energy. Light's energies are vertical ones, between the level and that band's edge. They're given where they lie in the gap and both charges keep the carrier on the defect, and don't show that it glows. A width is at half height, for a Gaussian. It takes one vibration along the line for all those in the cell, and so is narrower than they would give wherever soft and stiff ones both take part. A cross-section is for direct capture by many phonons alone, into one final structure, and is the coefficient over √(3kT/m), with the density-of-states mass. It leaves out capture through excited or hydrogen-like states, other vibrations, Auger capture and light, so a real one can be far larger. The carrier is taken to be in its band, though many oxides trap holes by themselves. A host's atom between the sites, with an empty site beside it, has sometimes just swung aside by about 1 Å, with its bonds whole. A small v is a vacancy.", "notes_with_values_in_HSE06_unless_they_name_another_method": ["Some of these results are doubtful; see the notes after them."], "band_gap_eV": {"HSE06": 3.21, "DD-r²SCAN": 3.69, "HISS": 4.06, "r²SCAN": 2.36}, "level_above_valence_band_eV": {"HSE06": 1.38, "DD-r²SCAN": 1.55, "HISS": 1.72, "r²SCAN": 0.81}, "distance_between_the_minima_u½Å": {"HSE06": 3.38, "DD-r²SCAN": 3.38, "HISS": 3.39, "r²SCAN": 3.82}, "longest_move_of_an_atom_Å": {"HSE06": 0.17, "DD-r²SCAN": 0.17, "HISS": 0.17, "r²SCAN": 0.19}, "part_of_each_relaxation_energy_from_ions_beyond_the_cell_eV": 0.14, "states": [{"charge": 4, "net_spin_μB": 0, "structure_in_HSE06": "One W lies between the sites, with 5 N at 1.77 to 2.23 Å and 5 Ga at 2.43 to 2.64 Å. Of the host's other atoms, these have drawn together: Ga–Ga from 3.18 to 2.59 Å and N–Ga from 3.23 to 2.12 Å. Of the host's other atoms, these have drawn apart: N–Ga from 1.95 to 3.07 Å.", "relaxation_energy_eV": {"HSE06": 0.9, "DD-r²SCAN": 0.92, "HISS": 0.99, "r²SCAN": 0.83}, "phonon_energy_meV": {"HSE06": 25, "DD-r²SCAN": 25, "HISS": 26, "r²SCAN": 22}, "Huang_Rhys_factor": {"HSE06": 32.0, "DD-r²SCAN": 33.0, "HISS": 34.0, "r²SCAN": 33.0}}, {"charge": 3, "net_spin_μB": 1, "structure_in_HSE06": "One W lies between the sites, with 6 N at 1.90 to 2.62 Å and 5 Ga at 2.36 to 2.72 Å. Of the host's other atoms, these have drawn together: Ga–Ga from 3.18 to 2.61 Å and N–Ga from 3.23 to 2.19 Å. Of the host's other atoms, these have drawn apart: N–Ga from 1.95 to 3.04 Å.", "relaxation_energy_eV": {"HSE06": 0.93, "DD-r²SCAN": 0.98, "HISS": 1.05, "r²SCAN": 0.83}, "phonon_energy_meV": {"HSE06": 25, "DD-r²SCAN": 25, "HISS": 26, "r²SCAN": 21}, "Huang_Rhys_factor": {"HSE06": 33.0, "DD-r²SCAN": 34.0, "HISS": 36.0, "r²SCAN": 34.0}}], "electron_capture": {"reaction": "W_i(+4) + e⁻ → W_i(+3)", "centre": "attractive", "energy_released_eV": {"HSE06": 1.83, "DD-r²SCAN": 2.14, "HISS": 2.34, "r²SCAN": 1.55}, "barrier_rests_on_an_extended_curve_in": "HSE06, DD-r²SCAN, HISS and r²SCAN", "Marcus's_barrier_eV": {"HSE06": 0.23, "DD-r²SCAN": 0.38, "HISS": 0.42, "r²SCAN": 0.16}, "emitted_light_eV": {"HSE06": 0.9, "DD-r²SCAN": 1.17, "HISS": 1.29, "r²SCAN": 0.73}, "absorbed_light_that_frees_the_carrier_eV": {"HSE06": 2.73, "DD-r²SCAN": 3.07, "HISS": 3.33}, "doubts_on_the_cross_section": "An attractive centre often captures much faster through its hydrogen-like states.", "direct_multiphonon_cross_section_at_300_K_cm²": {"HSE06": 1.5e-15, "DD-r²SCAN": 5.8e-17, "HISS": 1.5e-17, "r²SCAN": 8.7e-15}, "its_range_among_the_hybrids_in_decades": 2.0, "in_HSE06": {"coupling_eV_per_u½Å": 0.03, "coupling_taken_at": "W_i(+3)", "Sommerfeld_factor_at_300_K": 29.0, "coefficient_at_300_K_cm³_per_s": 4e-08, "cross_section_cm²": {"150 K": 5.6e-16, "450 K": 3.5e-15}, "its_activation_energy_near_300_K_eV": 0.05}}, "hole_capture": {"reaction": "W_i(+3) + h⁺ → W_i(+4)", "centre": "repulsive", "energy_released_eV": {"HSE06": 1.38, "DD-r²SCAN": 1.55, "HISS": 1.72, "r²SCAN": 0.81}, "barrier_on_the_curves_eV": {"HSE06": 0.08, "r²SCAN": 0.0}, "Marcus's_barrier_eV": {"HSE06": 0.06, "DD-r²SCAN": 0.09, "HISS": 0.12, "r²SCAN": 0.0}, "emitted_light_eV": {"HSE06": 0.48, "DD-r²SCAN": 0.62, "HISS": 0.73}, "its_width_at_0_K_eV": {"DD-r²SCAN": 0.4, "HISS": 0.42}, "absorbed_light_that_frees_the_carrier_eV": {"HSE06": 2.31, "DD-r²SCAN": 2.52, "HISS": 2.77, "r²SCAN": 1.64}, "doubts_on_the_cross_section": "A point charge overstates the repulsion of so heavy or weakly screened a carrier.", "direct_multiphonon_cross_section_at_300_K_cm²": {"HSE06": 4.9e-23, "DD-r²SCAN": 1.6e-23, "HISS": 7.1e-24}, "its_range_among_the_hybrids_in_decades": 0.8, "in_HSE06": {"coupling_eV_per_u½Å": 0.014, "coupling_taken_at": "W_i(+3)", "Sommerfeld_factor_at_300_K": 1.5e-06, "coefficient_at_300_K_cm³_per_s": 4.9e-16, "cross_section_cm²": {"150 K": "under 1e-24", "450 K": 6.1e-22}, "its_activation_energy_near_300_K_eV": 0.17}}, "agreement_between_methods": {"the_level_lies": {"in the gap's lower half": "HSE06, DD-r²SCAN, HISS and r²SCAN"}, "the_lower_barrier_on_the_curves_is": {"the hole's": "HSE06, DD-r²SCAN, HISS and r²SCAN"}, "the_electron's_capture_is": {"inverted": "HSE06, DD-r²SCAN, HISS and r²SCAN"}, "the_hole's_capture_is": {"inverted": "HSE06, DD-r²SCAN and HISS", "not inverted": "r²SCAN"}, "range_of_λ_among_the_hybrids_as_percent_of_its_mean": 11}, "atoms_in_HSE06": {"orbital_that_takes_the_carrier": "By Löwdin's projections at x = 0.5 and one k-point, which can make like atoms differ, it has 59% on W1 (mostly d), 12% on N1 (mostly p) and 6% on N2 (mostly p), and 2% on the half of the atoms that is furthest from the defect.", "bonds_and_near_distances_that_change_most_Å_from_+4_to_+3": ["N6–W1 2.820 → 2.623", "N1–Ga3 2.186 → 1.990", "N1–W1 1.769 → 1.904", "N2–W1 2.197 → 2.318", "N5–Ga1 2.014 → 2.134", "N2–Ga4 2.152 → 2.034"], "columns": "atom | place at x = 0, in Å from the defect's middle | move to x = 1, in Å | moments at x = 0 and 1, in μB | Bader charges likewise", "nearest_atoms": ["W1 | 0.00 0.00 0.00 | 0.07 -0.05 -0.14 | 0.00 0.65 | 1.80 1.57", "N1 | -1.15 0.67 1.17 | 0.10 0.03 0.03 | 0.00 0.08 | -1.41 -1.55", "N2 | 1.90 0.62 0.90 | 0.07 0.06 0.06 | 0.00 0.04 | -1.65 -1.68", "N3 | 0.41 -1.96 0.90 | 0.00 -0.02 -0.01 | 0.00 0.00 | -1.65 -1.67", "N4 | -1.07 -1.20 -1.54 | -0.04 -0.11 -0.07 | 0.00 0.03 | -1.66 -1.65", "N5 | 0.51 1.53 -1.54 | 0.05 0.02 -0.02 | 0.00 0.00 | -1.66 -1.66", "Ga1 | -1.32 0.77 -1.90 | -0.08 -0.04 0.08 | 0.00 0.02 | 1.57 1.46", "Ga2 | -1.27 -1.42 1.82 | 0.01 0.12 -0.04 | 0.00 0.01 | 1.64 1.64", "Ga3 | 0.59 1.81 1.83 | -0.08 -0.06 0.01 | 0.00 0.02 | 1.63 1.67", "N6 | 2.02 -1.17 -1.59 | -0.04 0.02 0.02 | 0.00 0.01 | -1.68 -1.68", "Ga4 | 3.67 1.62 1.63 | -0.02 0.00 0.02 | 0.00 0.01 | 1.68 1.69"]}, "curves_in_HSE06": {"columns": "x | Q in u½Å | the cell's energy in eV above its own minimum, of W_i(+4) | of W_i(+3). Brackets mark a point that the curve leaves out, as one charge's electrons are changing their state there or before it, and a dash one that wasn't obtained.", "points": ["-1.67 | -5.64 | 2.606 | –", "-1.24 | -4.20 | 1.409 | –", "-0.83 | -2.80 | 0.611 | –", "-0.42 | -1.41 | 0.150 | (1.272)", "0.00 | 0.00 | 0.000 | (0.784)", "0.25 | 0.85 | 0.051 | 0.469", "0.50 | 1.69 | 0.199 | 0.211", "0.75 | 2.54 | 0.437 | 0.053", "1.00 | 3.38 | 0.758 | 0.000", "1.41 | 4.76 | 1.437 | 0.141", "1.84 | 6.21 | 2.355 | 0.608", "2.26 | 7.64 | 3.490 | 1.421", "2.67 | 9.04 | (4.926) | 2.633"]}, "host_crystal": {"primitive_cell_Å": ["3.1839 0.0000 0.0000", "-1.5920 2.7574 0.0000", "0.0000 0.0000 5.1846"], "supercell_matrix": [[3, -1, 1], [-2, -3, 2], [1, -2, -2]], "nearest_image_Å": 12.6, "means_over_directions_in_r²SCAN": {"optical_permittivity": 5.43, "static_permittivity": 9.95, "mean_longitudinal_optical_phonon_meV": 91}, "masses_of_one_band_and_valley_in_HSE06": {"electron": {"density_of_states": 0.2, "harmonic_mean": 0.2}, "hole": {"density_of_states": 1.4, "harmonic_mean": 0.51}}}, "notes_on_the_results": {"notes_with_values_in_HSE06_unless_they_name_another_method": ["This W_i(+3) lies 0.34 eV above the lowest that was found at that charge, and so is metastable. The level between the two charges' lowest states is at 1.04 eV from the valence band's edge.", "In HSE06, DD-r²SCAN, HISS and r²SCAN the carrier changes its orbital on the defect between the minima. The curves keep to one orbital, so barriers beyond that change are less sure."]}, "run_times": ["HSE06 relaxation and search for lower electronic states in our DFT code, 4 runs (157 atoms): 23 to 43 s each on one H100.", "HSE06 in our DFT code: both charges' relaxations, the points of both curves, and the searches for lower electronic states (157 atoms): 278 s on one H100.", "HSE06 relaxation of the perfect supercell, and band edges in the primitive cell, in our DFT code (156 atoms): 19 s on one H200.", "HSE06 electron–phonon couplings with the band edges in our DFT code (157 atoms): 144 s on one H100.", "DD-r²SCAN in our DFT code: both charges' relaxations, the points of both curves, and the searches for lower electronic states (157 atoms): 293 s on one H100.", "DD-r²SCAN relaxation of the perfect supercell, and band edges in the primitive cell, in our DFT code (156 atoms): 17 s on one H200.", "HISS in our DFT code: both charges' relaxations, the points of both curves, and the searches for lower electronic states (157 atoms): 334 s on one H100.", "HISS relaxation of the perfect supercell, and band edges in the primitive cell, in our DFT code (156 atoms): 28 s on one H200.", "r²SCAN in our DFT code: both charges' relaxations, the points of both curves, and the searches for lower electronic states (157 atoms): 1,814 s on 32 vCPUs (Intel Xeon).", "r²SCAN relaxation of the perfect supercell, and band edges in the primitive cell, in our DFT code (156 atoms): 12 s on one H200."]}